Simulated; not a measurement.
{"formula": "Zr3PdPt2ZnGa2", "space_group": "Amm2", "property": "Bader charges", "method": {"name": "r²SCAN, with Bader's analysis of the density", "program": "our DFT code", "known_error": "In our tests on over 100 crystals, our DFT code's and VASP's mean charges of an element differed by 0.01 e in the median, and by about 0.3 e at most, in perchlorates, where our DFT code's match a calculation with all the electrons."}, "notes": ["A Bader charge is not an oxidation state: in a salt it's usually smaller, and in an alloy it also counts how the atoms share the space.", "Our own script averages the atoms' charges, and gives any maximum of the density on a bond between two like atoms of a non-metal or metalloid to those atoms.", "Electrons between the atoms, as in an electride, count as an atom's unless the density has a maximum there.", "The values leave out spin–orbit coupling."], "structure": {"cell": {"a": 3.453, "b": 12.543, "c": 7.242}, "sites": [["Zr", "2a", 0, 0, 0], ["Zr", "4d", 0, 0.1963, 0.3953], ["Pd", "2a", 0, 0, 0.6013], ["Pt", "4e", 0.5, 0.1677, 0.0956], ["Zn", "2b", 0.5, 0, 0.3283], ["Ga", "4e", 0.5, 0.133, 0.7293]], "relaxed_in": "r²SCAN", "starting_structure": "a calculated one from the Open Quantum Materials Database"}, "values": {"mean_charges_e": {"Zr": 1.74, "Pd": -1.2, "Pt": -1.96, "Zn": -0.09, "Ga": -0.01}, "mean_basin_volumes_Å3": {"Zr": 13.7, "Pd": 20.1, "Pt": 24.4, "Zn": 15.0, "Ga": 15.9}}, "ground_state": {"method": "r²SCAN", "program": "our DFT code", "energy_above_hull_meV_per_atom": 0, "magnetic_order": "none"}, "run_times": {"this_property": ["Our DFT code, r²SCAN single point with Bader charges (9 atoms, 576 k-points): 39 s on 4 vCPUs (AMD EPYC)."]}}